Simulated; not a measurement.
{"formula": "NpBPO", "space_group": "Pmc2_1", "property": "magnetic ground state among collinear orders", "method": {"name": "r²SCAN", "program": "dft", "known_error": "On compounds of Ce, Yb and the actinides in our tests, it told rightly whether a magnet has a net moment or is an antiferromagnet in 29 of 41, and gave moments to 30 of 43 that have no magnetic order."}, "notes": ["The moments are spins alone, and a site's is that within a sphere whose radius is about 0.4 of its atom's shortest bond.", "The values with spin–orbit coupling rest on a further run, with no atom moved and the spins started along c. All the others leave it out. A small change in an actinide's spin doesn't show that the coupling matters little.", "A partly filled 5f shell has several states in r²SCAN, and a calculation can end in one that is up to 0.1 eV per atom above the lowest, with another gap and another ranking of the magnetic orders. In our tests, r²SCAN's volumes for metals with moments on uranium, plutonium or americium ran from 6% too small to 15% too large. An order of the 5f electrons can distort a crystal far more here than it really does: in our tests it strained a cubic one by 3.5%.", "The moments on neptunium are the spins alone, without the orbital moment, which opposes the spin and is usually as large or larger. The real moments on neptunium, and their order, may be quite different, and in many such metals they vanish.", "The fillings of the 5f orbitals in these states weren't compared, so some of the difference between them may not be a coupling of the spins.", "DFT can miss strong correlation in the 5f bands of neptunium, so the real states at the Fermi level may be quite different.", "r²SCAN can give a metal moments that are too large, or that the real one lacks, and can choose the wrong order."], "caution": "Some of these results are doubtful; see the notes after them.", "values": {"magnetic_order": "antiferromagnetic", "kind_of_order_is_decided_in_this_method": true, "net_moment_μB_per_formula_unit": 0.0, "site_moments_μB": {"Np": [3.38, -3.38]}, "with_spin_orbit": {"sizes_of_spin_moments_μB": {"Np": 3.21}}, "without_it_on_the_same_k_points": {"sizes_of_spin_moments_μB": {"Np": 3.38}}, "list_of_orders": [{"order": "the ground state's order (spins opposed in half of the Np–Np pairs at 3.28 Å, none at 4.42 Å and all at 4.70 Å)", "energy_meV_per_magnetic_atom": -65}, {"order": "spins opposed in half of the Np–Np pairs at 3.28 Å, half at 4.42 Å and half at 4.70 Å", "energy_meV_per_magnetic_atom": -41}, {"order": "parallel spins", "energy_meV_per_magnetic_atom": 0}, {"order": "spins opposed in none of the Np–Np pairs at 3.28 Å, all at 4.42 Å and all at 4.70 Å", "energy_meV_per_magnetic_atom": 15.5}, {"order": "spins opposed in all of the Np–Np pairs at 3.28 Å, none at 4.42 Å and none at 4.70 Å", "energy_meV_per_magnetic_atom": 150}]}, "structure": {"cell": {"a": 3.284, "b": 7.024, "c": 5.806}, "sites": [["Np", "2a", 0, 0.2371, 0], ["B", "2b", 0.5, 0.3337, 0.4478], ["P", "2a", 0, 0.1847, 0.4896], ["O", "2b", 0.5, 0.4718, 0.9384]], "relaxed_in": "r²SCAN", "starting_structure": "a calculated one from the Open Quantum Materials Database"}, "ground_state": {"method": "r²SCAN", "program": "dft", "energy_above_hull_meV_per_atom": 522}, "notes_on_the_results": {"notes": ["By their coarse meshes of k-points, the list's energies can be several meV off.", "Spins are opposed in half of the Np–Np pairs at 3.28 Å and in none at 4.42 Å.", "This is the lowest state found from 24 collinear starts. The list's distances and energies, per Np, are from rougher runs with fewer k-points, on one structure close to the final one. With the two compared states relaxed and with the full k-points, this state lies 41 meV per Np below parallel spins. The list leaves out further states, from +21 up.", "In its magnetic order, a distortion shifts atoms by up to 0.03 Å, which is averaged out in the structure that is given.", "The ground state's bands, in r²SCAN, touch or overlap only slightly, and that functional can close a real gap."]}}